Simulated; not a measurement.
{"film": "amorphous In–Ga oxide (In:Ga = 1:2)", "defect": "two H in an oxygen vacancy", "series": "Pairs of H in oxygen vacancies in amorphous In–Ga oxide (In:Ga = 1:2), from site to site", "method": "Plane-wave PAW DFT in our DFT code, at the one k-point (¼, ¼, ¼) and at the film's own fixed lattice. r²SCAN found the structures, with the middle of a smooth cutoff at 330 eV in the searches and then at 540 eV. HSE06, DD-PBE0 and HISS are single points at those structures, at 510 eV. DD-PBE0 has 1/ε∞ = 0.284 of exact exchange, by the film's calculated ε∞, and HISS is a double range-separated hybrid. An even number of electrons was relaxed without spin, and then tested for a lower magnetic state in r²SCAN, but in the hybrids only at saddles with a narrow gap. \"HSE06, relaxed\" is no single point, but has each structure converged again in HSE06. At each charge DFT relaxed starting structures about the site, and for a full shell that stayed there a learned potential proposed more. The lowest form at the site was taken, which needn't be the lowest in the cell. Where hops were searched, it then settled, step by step, into any lower minimum that it reaches with its electrons kept, either over less than 0.2 eV or, if that minimum is no hop away, by a way no higher than its lowest hop. Values are for the settled form unless they say otherwise. At charge 0 only forms with both H on metals were searched, and others may lie lower. At +2, which was searched less widely, the pair is H₂, or one H on metal with a hydroxyl near it. A formation energy has the Fermi level at the conduction edge, counts O from ½O₂ and H from ½H₂ at rest, and has Kumagai and Oba's correction for a charge's images. A level (q/q′) is the Fermi level at which those charges tie. Levels are counted from the same method's conduction edge in the perfect cell, with its atoms at rest, so a negative one is in the gap and a positive one in the band. That edge is at Γ, from a 2×2×2 mesh. Electrons that spread over more than a quarter of the atoms are the band's, and give no value. Atoms' shares and charges, lengths and harmonic wavenumbers are r²SCAN's. A free energy adds the ideal gas and three modes for each atom that comes or goes, and no other change in the film's vibrations or edges. To see whether the glass itself had relaxed, each full shell's form was undone, with any missing O put back in the best of up to 25 holes. A form one hop away wasn't, and may include such a gain. It's the end of one of the lowest few hops, and others may end lower. In, Ga and Zn count as bonded to O within 2.65, 2.35 and 2.5 Å, and to H within 2.45, 2.2 and 2.25. A bond to O is broken or made if it passes that by 0.15 Å on both sides. Coordinates are in Å from the O, the vacant site, the H or the middle of two H.", "film's_making": "The film is modelled by 8 cubic, periodic and stoichiometric cells of 180 atoms, with no surface and no hydrogen of their own. A learned potential cooled each from a melt, at 10 K/ps from 1,900 to 700 K, at no pressure. r²SCAN relaxed the cells to zero pressure, though a cube keeps a shear stress of about 1 GPa, and aged them: it put a vacancy (neutral, and +2) or a proton at each O, or a hydride beside each metal atom, relaxed, undid that and relaxed again, and kept any form that was over 0.04 eV lower with no O–O or metal–metal bond. A wider search can still find lower ones. A sputtered or ALD film isn't made so, and its structure may differ.", "known_errors": "At 34 sites r²SCAN's search was repeated with twice the effort and another seed. Of their 60 forms, 49 kept their energy within 0.05 eV. Seven came out lower, by up to 0.4 eV (about 30% of r²SCAN's gap), and four higher, by up to 0.75. Forms in five compositions were relaxed again in cells eight times as large, in r²SCAN at the lower cutoff and with no new search. Some bare vacancies then gave their electrons to the band, and fell by 0.4 to 1.5 eV (30% of r²SCAN's gap or more), so the small cell can hold forms that a film wouldn't. They were all three neutral ones whose filled level lay within 0.3 eV of the conduction edge, three of 13 from there to 0.7, and seven of nine at +1 within 0.6, but none of 13 deeper forms. With electrons kept at the defect, 39 levels moved by 0.05 eV (root mean square; 4% of that gap), and 81 formation energies by 0.06, but 20 others, in which more than five atoms move over 0.5 Å, by 0.18 (15%). At the same structures, 16 r²SCAN levels differed in VASP by 0.04 eV, and 40 formation energies by 0.07 (root mean squares; 3 and 5% of the gap). From each method's conduction edge, 29 levels lay on average 0.57 eV higher in r²SCAN than in the RPA with G₀W₀'s edge, and 0.40 higher in HSE06 (19 and 14% of G₀W₀'s gap). DD-PBE0's and HISS's differed from the RPA's by 2 and 5% of it (root mean squares), though their gaps are 17% wider.", "lab_check": "We found no measured thermodynamic level or formation energy of this defect in an amorphous film, so those and their trends with composition are unchecked. HSE06's gap of amorphous InGaZnO₄ is 21% under measured ones, and DD-PBE0's and HISS's are 8 to 9% over.", "cell": {"atoms": "In24 Ga48 O108", "side_Å": 13.1, "film's_density_g/cm³": 5.82}, "site": "cell 2, site 166 (Ga4), an O that was chosen at random, apart from its cell's others", "that_O_in_the_perfect_film": {"its_metals_(and_how_many_O_each_has)": "Ga at 1.88 Å (4 O), Ga at 1.94 Å (5 O), Ga at 2.03 Å (5 O), Ga at 2.07 Å (6 O)", "Bader_charge_e": -1.35, "electron's_potential_energy_over_the_mean_at_O_eV": -0.09}, "cell's_gap_eV": {"r²SCAN": 1.99, "HSE06": 3.05, "DD-PBE0": 4.08, "HISS": 4.0, "HSE06, relaxed": 3.09}, "calculated_static_permittivity_in_the_correction": 12.8, "charges": [{"charge": "+2", "starting_structures": "31, of which 1 went to another place or bonding", "hydrogen_is": "one H on metal and a hydroxyl", "hydrogen": [{"nearest_O_Å": 2.323, "its_metals": "Ga at 1.72 Å (4 O), Ga at 1.85 Å (4 O)", "other_H_Å": 3.652, "Bader_charge_e": -0.55}, {"nearest_O_Å": 0.973, "next_O_Å": 2.33, "between_those_O_Å": 2.57, "nearest_O's_metals": "Ga at 1.89 Å (4 O), Ga at 2.00 Å (5 O)", "other_H_Å": 3.652, "Bader_charge_e": 0.61}], "from_the_chosen_site_Å": 1.84, "film's_change": {"furthest_move": "O by 0.62 Å", "move_over_0.5_Å": "1 O", "bonds_broken": "1 Ga–O", "bonds_made": "2 In–O and 1 Ga–O"}, "atoms_within_3.5_Å_xyz": "O -0.84 0.52 1.45; Ga 1.00 0.41 1.41; O 1.56 -0.89 0.22; H 0.76 1.59 -0.47; H -0.76 -1.59 0.47; O 0.18 0.11 -2.16; Ga 2.01 -0.27 -1.50; O -1.68 -1.81 0.73; Ga -2.11 1.52 0.53; Ga -0.22 1.94 -1.99; O -1.96 1.94 -1.31; Ga -1.99 -0.78 2.41; O 2.08 1.92 1.59; Ga 1.48 3.11 -0.10; O 1.74 -0.33 2.97", "H's_wavenumbers_cm⁻¹": [3626, 1490, 1250, 1150, 634, 574], "formation_energy_eV": {"r²SCAN": 3.03, "HSE06": 3.28, "DD-PBE0": 4.18, "HISS": 4.28, "HSE06, relaxed": 3.33}, "of_which_the_images'_correction_in_r²SCAN_eV": 0.43, "to_add_for_a_free_energy_eV": {"for its O, against 0.2 bar of O₂": {"100 °C": -0.41}, "for its H, against 0.05 bar of H₂": {"100 °C": 0.77}, "note": "Those two gases can't be in equilibrium together. In H₂, water sets a far lower potential for O, which wasn't calculated."}}, {"charge": "+1", "starting_structures": "2, of which 1 gave electrons to the conduction band", "hydrogen_is": "H₂", "hydrogen": [{"nearest_O_Å": 2.318, "its_metals": "Ga at 1.79 Å (3 O), Ga at 2.16 Å (4 O)", "other_H_Å": 0.91, "Bader_charge_e": -0.12}, {"nearest_O_Å": 2.287, "its_metals": "Ga at 1.94 Å (4 O), Ga at 2.15 Å (4 O)", "other_H_Å": 0.91, "Bader_charge_e": -0.23}], "trapped_electrons": {"of_the_highest_filled_level": "Ga with 3 O has 14% (and gains 0.29 e)"}, "from_the_chosen_site_Å": 1.08, "film's_change": {"furthest_move": "O by 0.71 Å", "move_over_0.5_Å": "1 O", "bonds_broken": "1 In–O and 2 Ga–O", "bonds_made": "3 In–O and 1 Ga–O"}, "trapped_electrons'_Kohn–Sham_level_eV": {"r²SCAN": -0.58, "HSE06": -1.2, "DD-PBE0": -2.15, "HISS": -1.87, "HSE06, relaxed": -1.21}, "formation_energy_eV": {"r²SCAN": 5.82, "HSE06": 5.95, "DD-PBE0": 6.43, "HISS": 6.56, "HSE06, relaxed": 5.97}, "of_which_the_images'_correction_in_r²SCAN_eV": 0.09}, {"charge": "0", "starting_structures": "39", "hydrogen_is": "two H on metals", "hydrogen": [{"nearest_O_Å": 2.392, "its_metals": "Ga at 1.56 Å (3 O), Ga at 1.91 Å (4 O)", "other_H_Å": 2.234, "Bader_charge_e": -0.46}, {"nearest_O_Å": 2.293, "its_metals": "Ga at 1.67 Å (4 O), Ga at 1.83 Å (5 O)", "other_H_Å": 2.234, "Bader_charge_e": -0.52}], "from_the_chosen_site_Å": 0.79, "film's_change": {"furthest_move": "O by 0.99 Å", "move_over_0.5_Å": "2 O", "bonds_broken": "2 In–O and 2 Ga–O", "bonds_made": "4 In–O and 1 Ga–O"}, "atoms_within_3.5_Å_xyz": "H -1.07 0.26 0.19; H 1.07 -0.26 -0.19; Ga 1.23 1.32 0.33; Ga -0.70 0.28 -1.68; O 0.21 1.85 -1.23; O -0.13 -1.50 -1.70; Ga -2.16 -0.10 1.24; Ga 0.71 -1.35 1.99; Ga 1.73 -1.79 -0.95; O 1.76 0.20 2.09; O 0.34 2.28 1.61; O -1.07 -1.17 2.33; O 1.37 -2.55 0.76; O -2.53 0.39 -1.70; O 2.99 1.48 -0.22", "H's_wavenumbers_cm⁻¹": [2007, 1701, 1005, 922, 756, 586], "formation_energy_eV": {"r²SCAN": 4.34, "HSE06": 4.14, "DD-PBE0": 4.14, "HISS": 4.23, "HSE06, relaxed": 4.14}, "to_add_for_a_free_energy_eV": {"for its O, against 0.2 bar of O₂": {"100 °C": -0.41}, "for its H, against 0.05 bar of H₂": {"100 °C": 0.66}, "note": "Those two gases can't be in equilibrium together. In H₂, water sets a far lower potential for O, which wasn't calculated."}}], "level_(+2/0)_from_the_conduction_edge_eV": {"r²SCAN": 0.65, "HSE06": 0.43, "DD-PBE0": -0.02, "HISS": -0.03, "HSE06, relaxed": 0.4}, "stable_charge_at_the_conduction_edge,_before_any_hop": {"r²SCAN": "+2", "HSE06": "+2", "DD-PBE0": "0", "HISS": "0", "HSE06, relaxed": "+2"}, "those_methods_agree_on_it": false, "formation_energy_of_this_site's_vacancy_with_no_H,_before_any_settling_elsewhere,_by_charge_eV": {"+2": {"r²SCAN": 3.78, "HSE06": 3.95, "DD-PBE0": 4.86, "HISS": 4.88, "HSE06, relaxed": 3.99}, "0": {"r²SCAN": 3.73, "HSE06": 3.64, "DD-PBE0": 3.73, "HISS": 4.07, "HSE06, relaxed": 3.64}}, "energy_of_filling_it_from_H₂,_for_each_H,_with_electrons_at_the_conduction_edge_eV": {"from charge 0 to 0": {"r²SCAN": 0.3, "HSE06": 0.25, "DD-PBE0": 0.21, "HISS": 0.08, "HSE06, relaxed": 0.25}, "from charge +2 to 0": {"r²SCAN": 0.28, "HSE06": 0.1, "DD-PBE0": -0.36, "HISS": -0.33, "HSE06, relaxed": 0.07}}, "notes": ["At charge +1, in r²SCAN, the highest filled level lies over the conduction edge or within 0.6 eV of it, so in a larger cell the band may take its electrons."], "note_on_the_runs": "A run of rough relaxations has up to four, with the time of all and the steps of the longest.", "run_times": ["rough r²SCAN relaxations of a search, in our DFT code, 22 runs (180 to 181 atoms): 148 to 1,542 s each on 4 vCPUs (AMD EPYC, Intel Xeon).", "relaxations with a learned potential, and not DFT, 2 runs (181 atoms): 6 to 10 s each on one shared H100.", "r²SCAN relaxation and single point, in our DFT code, 4 runs (180 to 181 atoms): 210 to 1,230 s each on 8 vCPUs (AMD EPYC, Intel Xeon).", "single points in HSE06, DD-PBE0, HISS, with the search for lower states, in our DFT code, 4 runs (180 to 181 atoms): 41 to 183 s each on one H100.", "HSE06 relaxation and single point, in our DFT code, 4 runs (180 to 181 atoms): 25 to 71 s each on one H100.", "r²SCAN force constants by finite differences, in our DFT code, 3 runs (180 to 181 atoms): 710 to 826 s each on 8 vCPUs (Intel Xeon).", "the molecule O₂ in each method, in our DFT code (2 atoms): 44 s on one H200.", "the molecule H₂ in each method, in our DFT code (2 atoms): 43 s on one H200.", "rough r²SCAN relaxations of a search, in our DFT code (180 atoms): 43 s on 8 vCPUs (AMD EPYC).", "single points in r²SCAN, HSE06, DD-PBE0, HISS, with the search for lower states, in our DFT code (180 atoms): 136 s on one H100.", "single points in HSE06, with the search for lower states, in our DFT code (180 atoms): 40 s on one H100."]}